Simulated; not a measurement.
{"material": "amorphous SiO₂/largely crystalline HfO₂ with an oxide layer of 50% Ba and 50% Y", "family": "dipole layers between amorphous silica and largely crystalline hafnia", "design": {"dopant": "Y", "codopant": "Ba", "share": 50}, "added_cations_1e14_per_cm2": {"Ba": 3.63, "Y": 3.63}, "method": "Learned potentials made this structure. NEP89 quenched the two films, and PET-MAD relaxed them, and then, with every mass set to 25 u, melted the middle of the stack at 5000 K, held it at 3200 K for 4.5 ps, cooled it to 1400 K in 9 ps and then to 100 K, and relaxed it. r²SCAN at 500 eV (PAW, Γ point, dipole correction) then relaxed it for up to 12 steps, towards 0.12 eV/Å. Atoms tagged 0 stayed where the potentials put them, and those tagged 2 moved as one body. The undoped stacks' and crystalline oxides' values were calculated beforehand in the DFT code, with the same PAW files. A threshold shift is the vacuum step of a blank, which is the same stack with a layer of HfO₂, less this stack's.", "check_against_measurements": "This method missed its check: for six elements, differences between mean shifts were 0.32 V off, where 0.25 was allowed and predicting no change gives 0.44. That supports a large change's direction, and not its size. The other quantities are unchecked. No measured shift was compared for Ba. Measured with Y alone, in other stacks: −0.14 V for 0.1 nm of its oxide, and −0.22 V for 0.7 nm (Zheng et al., IEEE Transactions on Electron Devices, 2022).", "limits": "There is no silicon channel, gate metal or fixed charge, and the layer was put at the interface by hand. The potentials have no explicit long-range electrostatics. PET-MAD's energies favour large dipoles more than r²SCAN's do, so it probably exaggerates differences between layers. The slab's free faces can set its gap. The melt's height is fixed by an assumed volume for each oxide, which the added thickness mostly repeats.", "note": "This is one small glass. Its step scatters from glass to glass by 0.6 to 1.2 V, depending on the layer, so only the mean of many is a prediction. A state's shares are as the DFT code divides it among the atoms, and another division would give other shares.", "zero_of_the_shifts": "The blank only adds HfO₂ to HfO₂, which should shift nothing, yet its vacuum step lies 0.26 ± 0.05 V from that of the stack with no layer, for an unknown cause. So the zero of these shifts is unsure by about that much, and those from the blank were mostly more negative than the measured ones.", "threshold_shift_of_all_cells_V": {"mean": -1.091, "standard_error": 0.063, "cells": 128, "mean_from_the_stack_with_no_layer": -0.827}, "r2SCAN": {"vacuum_step_hafnia_less_silica_eV": -0.056, "slab_gap_eV": 4.154, "highest_filled_state_shares": {"O": 0.94, "Si": 0.0, "Hf": 0.04, "Y": 0.02, "Ba": 0.0}, "lowest_empty_state_shares": {"O": 0.66, "Si": 0.27, "Hf": 0.01, "Y": 0.02, "Ba": 0.04}, "threshold_shift_V": -1.784, "largest_force_left_eV_per_angstrom": 0.111, "dopants": {"Ba": {"effective_coordination_number": 5.65, "oxygen_bond_angstrom": 2.743, "share_of_its_oxygens_on_Si": 0.61, "share_of_its_oxygens_on_Hf": 0.48}, "Y": {"effective_coordination_number": 5.81, "oxygen_bond_angstrom": 2.268, "share_of_its_oxygens_on_Si": 0.4, "share_of_its_oxygens_on_Hf": 0.7}}, "Si_O_Si_bridges": 40, "oxygens_on_one_Si": 16, "O_O_bonds": 0}, "structure_from_the_learned_potentials": {"cell_angstrom": [10.5, 10.5, 30.0], "elements": "O Si O Si O O Si Si O Si O Si O O O O Si O O O O Si Si O O O Si O O O O O Si O O O O Si O O O O Si O O Si Si Si O O O Si O O Si O O O O O O Si Si O O O O O Si Si Si Si O Hf O O Hf O O O Hf Hf O O O Hf O Hf O Hf O O Hf O O O O Hf O O O O O Hf Hf O O Hf Hf O O Hf Hf O Hf O O Hf O O O O O O O O Hf O Hf O Hf O O O O O O Hf O O O Hf Hf Hf O Y O O O Y Y O O O Ba Ba Ba O Ba Y O O", "tags": "001110000111110001010111100110010101011101101011111100110110000000000011112222222112121111212222121111112121222222222121111222211122121211112111111111111111111111", "positions_angstrom": [[10.264, 2.8, 5.773], [2.263, 7.018, 7.317], [2.896, 6.813, 13.95], [7.32, 2.401, 10.393], [4.398, 7.342, 10.988], [3.798, 2.827, 8.562], [10.419, 5.594, 7.813], [8.931, 3.667, 6.282], [3.517, 6.931, 6.314], [6.334, 6.852, 17.714], [3.8, 2.628, 11.088], [4.442, 3.469, 9.872], [6.455, 7.054, 12.854], [7.583, 1.214, 9.369], [2.628, 7.058, 8.898], [5.298, 7.05, 8.138], [6.586, 6.3, 8.73], [8.727, 9.504, 9.234], [7.691, 7.498, 8.795], [9.256, 7.45, 10.997], [1.378, 5.684, 7.134], [8.104, 2.409, 15.973], [7.147, 0.229, 12.293], [8.841, 3.047, 10.303], [2.947, 10.422, 10.836], [4.754, 1.205, 6.621], [3.985, 2.627, 6.958], [6.057, 3.315, 9.948], [8.759, 0.151, 12.412], [5.816, 10.239, 8.591], [1.142, 0.468, 6.403], [7.252, 6.376, 16.473], [9.658, 3.0, 8.843], [6.71, 9.837, 10.979], [2.437, 2.69, 6.409], [1.944, 4.364, 13.331], [10.167, 6.987, 8.589], [10.137, 9.885, 12.821], [3.958, 5.001, 9.786], [5.375, 8.113, 17.276], [7.506, 3.908, 5.495], [0.474, 9.568, 11.424], [7.218, 10.152, 9.458], [3.308, 9.922, 7.713], [9.573, 5.726, 18.201], [5.055, 7.336, 6.551], [1.331, 10.426, 10.349], [9.086, 7.88, 9.497], [6.421, 5.904, 10.354], [4.544, 5.246, 12.467], [1.246, 1.541, 10.817], [2.912, 5.59, 12.916], [1.452, 8.335, 6.809], [1.031, 9.946, 8.81], [3.273, 6.411, 10.214], [6.195, 10.408, 13.52], [5.306, 8.948, 6.327], [2.213, 6.095, 11.42], [7.098, 7.329, 19.085], [5.923, 6.235, 5.685], [10.247, 4.506, 8.995], [1.723, 9.815, 7.388], [6.281, 4.722, 6.256], [6.855, 5.044, 7.746], [4.933, 3.802, 6.328], [8.547, 2.899, 7.664], [9.44, 5.187, 6.591], [0.447, 2.175, 8.258], [0.943, 2.064, 6.688], [4.836, 10.209, 7.286], [2.762, 1.463, 11.529], [5.578, 6.388, 11.705], [2.12, 8.062, 19.278], [3.224, 1.502, 16.982], [0.704, 6.428, 24.441], [0.699, 8.869, 24.503], [9.453, 2.481, 24.08], [2.45, 6.477, 22.483], [4.199, 6.426, 24.44], [2.451, 1.229, 22.499], [2.45, 7.723, 24.072], [6.197, 10.151, 16.705], [4.717, 2.748, 17.508], [9.45, 9.202, 22.69], [9.832, 0.601, 18.466], [5.952, 2.481, 24.08], [4.327, 2.466, 20.281], [6.072, 1.198, 20.348], [9.444, 6.08, 14.861], [2.558, 6.433, 20.306], [5.947, 6.481, 22.482], [1.169, 1.278, 16.53], [0.703, 5.064, 22.964], [2.45, 3.947, 22.683], [7.701, 8.869, 24.505], [0.701, 3.626, 24.499], [0.522, 8.782, 17.061], [9.45, 7.725, 24.073], [7.662, 10.5, 20.909], [4.114, 0.002, 20.835], [7.736, 5.411, 20.862], [3.083, 2.695, 15.449], [5.855, 0.075, 18.626], [9.449, 6.296, 20.091], [4.201, 10.316, 22.981], [0.757, 0.192, 20.774], [9.453, 6.477, 22.486], [0.193, 2.575, 17.838], [7.702, 10.317, 22.983], [5.952, 3.952, 22.686], [7.702, 1.184, 24.458], [2.451, 2.479, 24.081], [0.701, 10.316, 22.981], [9.454, 3.947, 22.681], [7.704, 5.063, 22.962], [0.704, 1.182, 24.457], [4.199, 8.868, 24.501], [9.235, 1.356, 20.351], [4.202, 1.182, 24.456], [7.833, 9.239, 15.957], [4.234, 5.083, 20.781], [5.498, 5.561, 18.418], [10.456, 2.817, 19.809], [5.952, 9.206, 22.693], [7.704, 3.626, 24.495], [5.951, 1.233, 22.499], [5.95, 7.724, 24.072], [7.671, 3.776, 15.212], [0.575, 9.391, 18.944], [7.548, 2.41, 20.057], [4.2, 5.063, 22.964], [2.45, 9.202, 22.69], [6.844, 1.425, 16.106], [9.452, 1.228, 22.5], [0.339, 4.011, 16.332], [7.699, 6.429, 24.436], [2.304, 2.671, 18.631], [4.05, 3.947, 18.877], [0.728, 5.601, 20.787], [9.855, 8.179, 19.868], [4.2, 3.624, 24.497], [8.915, 5.0, 16.447], [2.563, 1.318, 20.333], [5.945, 6.277, 20.402], [4.412, 7.582, 20.441], [1.208, 2.43, 14.53], [2.689, 5.407, 18.596], [9.692, 8.663, 13.797], [9.354, 1.689, 15.269], [7.883, 7.568, 14.522], [9.972, 10.124, 15.773], [2.527, 0.122, 18.684], [4.31, 10.487, 16.119], [2.912, 1.375, 13.101], [1.593, 6.432, 16.38], [3.818, 9.228, 13.317], [10.086, 5.528, 12.119], [8.669, 3.033, 17.398], [5.23, 2.668, 14.134], [4.127, 9.116, 19.036], [6.933, 1.852, 11.878], [0.56, 0.266, 13.82]]}, "structure_after_r2SCAN": {"cell_angstrom": [10.5, 10.5, 30.0], "elements": "O Si O Si O O Si Si O Si O Si O O O O Si O O O O Si Si O O O Si O O O O O Si O O O O Si O O O O Si O O Si Si Si O O O Si O O Si O O O O O O Si Si O O O O O Si Si Si Si O Hf O O Hf O O O Hf Hf O O O Hf O Hf O Hf O O Hf O O O O Hf O O O O O Hf Hf O O Hf Hf O O Hf Hf O Hf O O Hf O O O O O O O O Hf O Hf O Hf O O O O O O Hf O O O Hf Hf Hf O Y O O O Y Y O O O Ba Ba Ba O Ba Y O O", "tags": "001110000111110001010111100110010101011101101011111100110110000000000011112222222112121111212222121111112121222222222121111222211122121211112111111111111111111111", "positions_angstrom": [[10.264, 2.8, 5.773], [2.263, 7.018, 7.317], [3.038, 6.686, 13.806], [7.364, 2.304, 10.442], [4.476, 7.31, 10.924], [3.798, 2.827, 8.562], [10.419, 5.594, 7.813], [8.931, 3.667, 6.282], [3.517, 6.931, 6.314], [6.558, 6.734, 17.209], [3.811, 2.678, 11.05], [4.503, 3.472, 9.847], [6.486, 6.967, 12.798], [7.613, 1.17, 9.36], [2.628, 7.058, 8.898], [5.298, 7.05, 8.138], [6.586, 6.3, 8.73], [8.756, 9.48, 9.206], [7.691, 7.498, 8.795], [9.226, 7.409, 11.015], [1.378, 5.684, 7.134], [8.378, 2.312, 15.543], [7.357, 0.035, 12.276], [8.871, 2.995, 10.314], [3.112, 10.41, 10.65], [4.754, 1.205, 6.621], [3.985, 2.627, 6.958], [6.107, 3.238, 10.016], [8.973, -0.012, 12.207], [5.816, 10.239, 8.591], [1.142, 0.468, 6.403], [7.535, 6.233, 16.032], [9.658, 3.0, 8.843], [6.76, 9.751, 10.954], [2.437, 2.69, 6.409], [2.038, 4.24, 13.088], [10.167, 6.987, 8.589], [10.366, 9.749, 12.657], [4.069, 5.012, 9.657], [5.581, 7.939, 16.668], [7.506, 3.908, 5.495], [0.693, 9.362, 11.287], [7.239, 10.105, 9.434], [3.308, 9.922, 7.713], [9.9, 5.615, 17.756], [5.055, 7.336, 6.551], [1.474, 10.37, 10.309], [9.085, 7.862, 9.518], [6.479, 5.841, 10.314], [4.616, 5.142, 12.317], [1.348, 1.45, 10.866], [2.991, 5.487, 12.762], [1.452, 8.335, 6.809], [1.031, 9.946, 8.81], [3.358, 6.389, 10.143], [6.598, 9.99, 13.57], [5.306, 8.948, 6.327], [2.291, 6.029, 11.307], [7.253, 7.296, 18.577], [5.923, 6.235, 5.685], [10.247, 4.506, 8.995], [1.723, 9.815, 7.388], [6.281, 4.722, 6.256], [6.855, 5.044, 7.746], [4.933, 3.802, 6.328], [8.547, 2.899, 7.664], [9.44, 5.187, 6.591], [0.447, 2.175, 8.258], [0.943, 2.064, 6.688], [4.836, 10.209, 7.286], [2.928, 1.388, 11.449], [5.628, 6.329, 11.643], [2.469, 7.852, 18.782], [3.467, 1.359, 16.57], [1.081, 6.222, 23.946], [1.076, 8.664, 24.008], [9.83, 2.276, 23.585], [2.827, 6.272, 21.987], [4.576, 6.221, 23.944], [2.828, 1.024, 22.003], [2.827, 7.518, 23.576], [6.455, 10.044, 16.108], [5.032, 2.595, 16.988], [9.827, 8.996, 22.194], [10.167, 0.447, 18.021], [6.33, 2.276, 23.585], [4.717, 2.258, 19.782], [6.427, 0.96, 19.832], [9.676, 5.946, 14.434], [2.938, 6.244, 19.838], [6.324, 6.276, 21.987], [1.426, 1.146, 16.17], [1.08, 4.859, 22.469], [2.828, 3.742, 22.188], [8.078, 8.664, 24.01], [1.078, 3.421, 24.004], [0.88, 8.661, 16.668], [9.828, 7.52, 23.578], [8.022, 10.288, 20.399], [4.506, -0.21, 20.342], [8.091, 5.263, 20.344], [3.227, 2.711, 15.182], [6.149, -0.082, 18.06], [9.848, 6.098, 19.676], [4.578, 10.111, 22.486], [1.135, 0.018, 20.295], [9.83, 6.272, 21.991], [0.476, 2.472, 17.447], [8.079, 10.112, 22.488], [6.329, 3.747, 22.19], [8.079, 0.979, 23.962], [2.828, 2.274, 23.586], [1.078, 10.111, 22.486], [9.832, 3.742, 22.186], [8.081, 4.858, 22.467], [1.081, 0.977, 23.962], [4.576, 8.662, 24.006], [9.554, 1.18, 19.89], [4.579, 0.976, 23.961], [8.162, 9.095, 15.746], [4.617, 4.888, 20.29], [5.809, 5.398, 17.908], [10.703, 2.71, 19.382], [6.329, 9.0, 22.198], [8.082, 3.421, 24.0], [6.328, 1.028, 22.003], [6.327, 7.518, 23.576], [7.936, 3.679, 14.785], [0.95, 9.208, 18.556], [7.872, 2.208, 19.563], [4.578, 4.858, 22.469], [2.827, 8.997, 22.195], [7.114, 1.342, 15.66], [9.829, 1.023, 22.005], [0.591, 3.883, 15.929], [8.076, 6.224, 23.94], [2.626, 2.496, 18.254], [4.409, 3.762, 18.409], [1.116, 5.387, 20.31], [10.216, 7.987, 19.439], [4.577, 3.419, 24.002], [9.188, 4.885, 16.027], [2.965, 1.116, 19.876], [6.293, 6.127, 19.91], [4.729, 7.399, 19.984], [1.38, 2.334, 14.222], [3.035, 5.193, 18.151], [9.969, 8.563, 13.66], [9.623, 1.602, 14.837], [8.126, 7.521, 14.203], [10.226, 10.038, 15.558], [2.902, -0.068, 18.222], [4.498, 10.379, 15.621], [3.208, 1.213, 12.987], [1.829, 6.304, 16.12], [3.963, 9.139, 13.268], [10.203, 5.338, 11.932], [8.938, 2.913, 16.974], [5.404, 2.889, 14.054], [4.494, 8.911, 18.528], [7.048, 1.673, 11.921], [0.83, 0.15, 13.571]]}, "run_times": ["melt and quench of 2 cells with the learned potential PET-MAD, 64 runs (162 atoms): 2,029 to 4,530 s each on 4 vCPUs (AMD EPYC, Intel Xeon).", "r²SCAN relaxation, 128 runs (162 atoms): 105 to 1,453 s each on 16 vCPUs (AMD EPYC, Intel Xeon).", "HSE06 single point, 4 runs (162 atoms): 361 to 460 s each on 16 vCPUs (AMD EPYC)."]}